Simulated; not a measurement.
{"formula": "FeZn7", "space_group": "Fm-3m", "property": "optical response and colour of a metal", "method": {"name": "r²SCAN", "program": "dft", "known_error": "In our tests on 21 metals, its reflectance near 633 nm missed the measured one by 4 percentage points in the median, but by 19 to 28 in copper, TiN and AuAl₂, and in an earlier test by 38 in VN."}, "notes": ["The spectrum is that of independent particles, without local fields or spin–orbit coupling. The free electrons' damping isn't calculated, but taken as 0.1 eV. The transitions between bands are smeared by 0.1 eV, and their lifetimes, which would smooth peaks and dips, are left out.", "A reflectance is a flat surface's at normal incidence, and the colour is that of its mirror reflection in daylight. They and ε are means over polarisations. The film is free-standing and has that mean ε, and the sunlight is AM1.5G. The sphere is far smaller than the wavelength, and a value for a range is a mean over photon energy. The dip is the lowest clear local minimum from 390 to 750 nm, and its place is only rough.", "These are the figures of the magnetic order that is given, and can change much with that order. The plasma energy and colour can be far off if the moments are false.", "The lowest plasmon is taken as the first energy at which ε₁ rises through zero with an ε₂ under 2, or under 5 if that zero is sharp. The strongest peak of energy loss can lie far higher. Over 8 eV ε₁ often grazes zero, so the plasmon can be many eV wide, and another zero could have counted. Its energy hasn't been tested against measurement.", "The remaining notes are on the crystal's structure and ground state.", "r²SCAN puts the magnetic metals Cr, Fe and Co too low in energy beside many of their compounds, so one that has been made can seem unstable, most of all where that element is among its competing phases.", "r²SCAN can give a metal moments that are too large, or that the real one lacks, and can choose the wrong order."], "structure": {"cell": {"a": 7.57}, "sites": [["Fe", "4a", 0, 0, 0], ["Zn", "4b", 0.5, 0.5, 0.5], ["Zn", "24d", 0, 0.25, 0.25]], "relaxed_in": "r²SCAN", "starting_structure": "a calculated one from the Alexandria database"}, "values": {"unscreened_plasma_energy_of_free_electrons_eV": 6.82, "lowest_plasmon_eV": 13.03, "interband_onset_eV": null, "reflectance_percent": {"450 nm": 67, "550 nm": 60, "633 nm": 65, "650 nm": 66}, "permittivity_at_633_nm": {"ε1": -9.0, "ε2": 25}, "dip_in_reflectance": {"wavelength_nm": 540, "reflectance_percent": 60}, "interband_ε2": {"0.5 eV": 63, "0.75 eV": 40, "1 eV": 37, "1.25 eV": 33, "1.5 eV": 32, "2 eV": 24, "3 eV": 21, "5 eV": 4.9}, "plasmonic_quality_−ε1/ε2_at_633_nm": 0.36, "colour_CIELAB": {"L*": 82, "a*": 4, "b*": -4, "C*": 6}, "sunlight_absorbed_by_an_opaque_piece_percent": 30, "daylight_through_a_10_nm_film_percent": 17, "absorption_of_a_small_sphere_in_water_um2_per_um3": {"400 to 700 nm": 10, "700 to 1350 nm": 3.7}, "mean_interband_ε2_from_800_to_2500_nm": 39}, "ground_state": {"method": "r²SCAN", "program": "dft", "energy_above_hull_meV_per_atom": 27, "magnetic_order": "ferromagnetic"}, "notes_on_the_results": {"notes": ["With the transitions between bands, the lowest plasmon lies at 13.03 eV, where the mean ε₁ rises through zero and ε₂, with the free electrons' part, is 0.88.", "The mean ε₂ of the transitions between bands is already over 1 at 0.3 eV, the lowest energy that is looked at, so no onset is given. A clear window, in which it stays under 1 just above the plasmon, is looked for only where the plasmon lies under 5 eV.", "The absorption of a small sphere of it in water has no strong, clear peak between 0.5 and 5 eV, but rises to 70 μm² per μm³ by 5 eV. The sphere's plasmon needs ε₁ near −3.5 and a small ε₂."]}, "run_times": {"this_property": ["r²SCAN single point with independent-particle optics (8 atoms, 9×9×9 k-mesh, 40 empty bands, k·p interpolation between the k-points, spin-polarised): 6.7 min on 4 vCPUs (AMD EPYC)."]}}